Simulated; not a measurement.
{"formula": "CaLa2Ag2Al7", "space_group": "R-3m", "property": "electric field gradients and quadrupole couplings", "method": {"name": "r²SCAN", "program": "dft", "known_error": "In our tests on 74 crystals, 83 quadrupole couplings of various elements lay typically 10% from the measured ones, and within 25% four times in five, though small ones can be far off."}, "notes": ["The gradients are for atoms at rest. Vzz is the tensor's principal value of largest size. A coupling is the size of eQVzz/h, for the isotope's tabulated quadrupole moment Q (Stone, IAEA, INDC(NDS)-0833, 2021). A site's number counts its element's sites in the structure's order."], "caution": "Some of these results are doubtful; see the notes after them.", "structure": {"cell": {"a": 5.676, "c": 26.967}, "sites": [["Ca", "3a", 0, 0, 0], ["La", "6c", 0, 0, 0.1433], ["Ag", "6c", 0, 0, 0.336], ["Al", "3b", 0, 0, 0.5], ["Al", "18h", 0.1631, 0.8369, 0.2526]], "relaxed_in": "r²SCAN", "starting_structure": "a calculated one from the Open Quantum Materials Database"}, "values": {"sites": {"Ca": {"Vzz_1e21_V_per_m2": 1.21, "asymmetry": 0.0, "isotope": "43Ca", "quadrupole_coupling_size_MHz": 1.19, "highest_NQR_line_MHz": 0.256}, "La": {"Vzz_1e21_V_per_m2": -1.67, "asymmetry": 0.0, "isotope": "139La", "quadrupole_coupling_size_MHz": 8.3, "highest_NQR_line_MHz": 1.78}, "Ag": {"Vzz_1e21_V_per_m2": -4.54, "asymmetry": 0.0}, "Al1": {"Vzz_1e21_V_per_m2": 1.72, "asymmetry": 0.0, "Vzz_axis": "along c", "isotope": "27Al", "quadrupole_coupling_size_MHz": 6.1, "highest_NQR_line_MHz": 1.83}, "Al2": {"Vzz_1e21_V_per_m2": 1.06, "asymmetry": 0.16, "Vzz_axis": "at 70° to its shortest bond (to Ag)", "isotope": "27Al", "quadrupole_coupling_size_MHz": 3.76, "highest_NQR_line_MHz": 1.12}}}, "ground_state": {"method": "r²SCAN", "program": "dft", "energy_above_hull_meV_per_atom": 20, "magnetic_order": "none"}, "notes_on_the_results": {"notes": ["By Löwdin's projections, Al1's p orbital along the axis of Vzz holds 0.62 electrons, and the two across it 0.76 each on average; Al2's p orbital along the axis of Vzz holds 0.70 electrons, and the two across it 0.84 each on average. These counts move charge from anions to cations, so they compare only between sites with like neighbours, and to about 0.03 electron. In our tests an imbalance of under 0.2 electron followed the gradient poorly.", "At Ca, La and Ag, a coarser mesh of k-points may change the gradient by up to a quarter, or by 0.04 × 10²¹ V/m² where it is small."]}, "run_times": {"this_property": ["r²SCAN single point with electric field gradients (12 atoms, 864 k-points): 13 s on 16 vCPUs (AMD EPYC).", "r²SCAN single point with electric field gradients (12 atoms, 392 k-points): 19 s on 4 vCPUs (AMD EPYC).", "r²SCAN single point (12 atoms, 392 k-points): 22 s on 4 vCPUs (AMD EPYC).", "Together these used 6.2 vCPU-minutes."]}}